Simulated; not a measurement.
{"formula": "Sc2Au8Zn", "space_group": "Immm", "property": "plasma frequency and Fermi velocity", "method": {"name": "r²SCAN", "program": "The DFT code and BoltzTraP2 26.3.1", "known_error": "In our tests on 28 metals, its plasma frequencies missed the measured ones by 13% in the median and were mostly too high, most of all in the magnets Fe and FeSn, at 1.7 and 2.6 times the measured."}, "notes": ["BoltzTraP2 interpolated the bands from 1178 irreducible k-points. The sums over the Fermi surface are at 300 K, without spin–orbit coupling. The plasma frequency is Drude's, unscreened. All electrons are taken to have one mean free path λ, which isn't calculated. Correlations that make electrons heavier are left out."], "values": {"plasma_frequency_eV": 4.83, "rms_fermi_velocity_1e5_m_per_s": 6.7, "resistivity_times_mean_free_path_1e-16_ohm_m2": 15.5, "lowest_plasma_frequency_eV": 3.95, "highest_plasma_frequency_eV": 5.25, "resistivity_times_mean_free_path_along_best_axis_1e-16_ohm_m2": 13.1, "resistivity_times_mean_free_path_along_worst_axis_1e-16_ohm_m2": 22.8}, "structure": {"cell": {"a": 4.717, "b": 6.417, "c": 13.092}, "sites": [["Sc", "4i", 0, 0, 0.1972], ["Au", "4g", 0, 0.2261, 0], ["Au", "4j", 0.5, 0, 0.3254], ["Au", "8l", 0, 0.2806, 0.3669], ["Zn", "2c", 0.5, 0.5, 0]], "relaxed_in": "r²SCAN", "starting_structure": "a calculated one from the Alexandria database"}, "ground_state": {"method": "r²SCAN", "program": "dft", "energy_above_hull_meV_per_atom": 55, "magnetic_order": "none"}, "notes_on_the_results": {"notes": ["The plasma frequency is 5.25 eV along b, 5.18 along a and 3.95 along c, with a root mean square of 4.83. On their own k-mesh, these sums have 0.36 states per eV and atom at the Fermi level.", "The resistivity times λ is 13.1 × 10⁻¹⁶ Ω m² along a, 13.7 along b and 22.8 along c, with a harmonic mean of 15.5."]}, "run_times": {"this_property": ["r²SCAN single point with band energies, 8 runs (11 atoms, 240 k-points): from 7 s (bands at 66 k-points) to 31 s (bands at 320 k-points) on 16 vCPUs, summing to 2.5 min.", "BoltzTraP2, band interpolation and Boltzmann transport, 4 runs (11 atoms): from 8 s (7 bands, 188 irreducible k-points) to 19 s (7 bands, 1,178 irreducible k-points) on 4 vCPUs (AMD EPYC), summing to 49 s.", "Together these used 43 vCPU-minutes."]}}